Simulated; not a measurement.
{"material": "amorphous Si₇₀Y₃₀ oxynitride with 31% N", "nominal_atomic_percent": {"N": 19.08, "O": 42.48, "Si": 26.91, "Y": 11.53}, "how_its_cells_were_made": "The learned potential PET-MAD-S 1.6 cooled 6 melts of about 102 atoms (starting temperature 3800 to 4200 K) at 84 to 93 K/ps, with its pressure corrected to DFT's, to 45% of their starting temperature, and then to 300 K in a few ps. VASP, in r²SCAN+rVV10 without spin, then relaxed each glass's atoms and volume at 0 K. Springs kept the hot anions from pairing. So fast a quench leaves more disorder than a real glass has, and the composition may really crystallise or unmix.", "cell": "Number 1 of 6. One cell's values scatter about the glass's.", "atoms_in_the_cell": {"N": 19, "O": 42, "Si": 27, "Y": 11}, "structure": {"method": "A learned potential's quench, last relaxed in r²SCAN+rVV10 by our DFT code.", "cubic_cell_side_angstrom": 10.784, "positions_angstrom": {"N": [[4.62, 8.68, 6.13], [10.51, 3.45, 1.06], [1.46, 10.63, 8.61], [7.72, 7.45, 10.69], [6.53, 5.01, 10.39], [9.37, 4.94, 9.75], [10.66, 2.25, 9.28], [5.9, 9.41, 8.26], [6.24, 0.68, 0.05], [2.06, 0.81, 3.37], [4.63, 2.69, 10.74], [4.91, 8.28, 0.13], [1.97, 4.62, 4.45], [1.87, 10.46, 5.53], [3.12, 8.73, 3.62], [9.45, 9.23, 5.78], [5.31, 6.9, 8.3], [0.52, 6.38, 0.64], [1.87, 8.75, 0.09]], "O": [[0.96, 7.1, 8.78], [0.02, 6.42, 5.65], [4.83, 6.62, 4.46], [8.2, 10.05, 9.86], [2.51, 7.22, 5.74], [10.62, 9.43, 2.89], [6.41, 2.2, 2.73], [9.33, 3.83, 7.37], [4.4, 3.45, 3.96], [0.15, 2.01, 4.51], [3.9, 4.22, 6.37], [10.21, 0.9, 6.95], [3.92, 5.08, 9.5], [7.27, 9.34, 1.49], [6.35, 4.83, 3.05], [9.99, 4.56, 4.07], [6.08, 7.17, 2.18], [3.47, 2.77, 8.38], [8.69, 7.4, 3.97], [5.23, 1.64, 7.0], [2.62, 3.18, 2.15], [1.51, 4.78, 7.19], [0.75, 6.76, 3.25], [6.87, 3.08, 5.07], [3.86, 0.73, 1.59], [8.62, 0.86, 1.25], [7.71, 0.47, 6.64], [2.19, 2.33, 6.02], [3.81, 5.54, 2.43], [10.1, 8.56, 10.51], [5.82, 4.11, 7.99], [1.97, 3.57, 10.31], [3.34, 8.73, 8.7], [8.84, 0.88, 4.53], [7.97, 2.5, 9.37], [8.94, 7.72, 8.33], [7.21, 7.62, 6.24], [7.07, 9.48, 4.4], [8.79, 5.53, 1.28], [4.33, 0.26, 4.74], [3.7, 0.12, 9.89], [1.34, 1.34, 0.83]], "Si": [[2.3, 3.98, 6.03], [7.99, 5.75, 10.6], [2.54, 1.57, 1.97], [3.14, 4.21, 3.27], [1.48, 1.27, 4.97], [0.44, 5.54, 4.33], [0.31, 0.94, 8.31], [8.09, 8.42, 5.06], [9.27, 3.35, 8.94], [3.81, 7.83, 4.95], [5.54, 5.34, 9.07], [4.6, 1.01, 0.16], [0.69, 7.65, 10.31], [4.95, 8.4, 9.27], [6.02, 3.39, 3.75], [5.32, 6.07, 3.04], [3.5, 3.5, 9.84], [8.69, 8.46, 9.69], [10.26, 5.01, 0.58], [6.37, 8.06, 0.87], [2.45, 9.8, 9.7], [7.59, 10.64, 0.56], [3.0, 10.34, 4.14], [4.68, 3.14, 7.34], [5.92, 8.14, 7.05], [0.71, 2.66, 0.0], [9.11, 0.04, 5.95]], "Y": [[6.46, 0.65, 4.64], [0.6, 8.49, 4.86], [2.86, 6.53, 7.76], [10.13, 6.05, 7.64], [2.48, 7.48, 1.81], [6.87, 2.88, 0.61], [9.55, 7.69, 2.09], [9.11, 3.09, 5.29], [10.28, 0.74, 2.68], [6.77, 0.72, 8.51], [3.69, 10.58, 7.02]]}}, "density": {"method": "The volume that VASP's r²SCAN+rVV10 gave after the learned potential's quench.", "known_error": "It was 4% from the measured density (root mean square) in 45 oxide glasses and dense films.", "g_per_cm3": 3.54}, "thermal_conductivity": {"method": "Calculated by the harmonic theory of Allen and Feldman, in r²SCAN+rVV10 without spin, by our plane-wave PAW DFT code. That relaxed the cell's atoms again at its volume, to 0.003 eV/Å, and found its force constants by perturbation theory, at 500 eV and Γ. They were interpolated to 4×4×4 wavevectors, with the long-ranged forces of the Born charges. A mode's diffusivity sums its couplings to the others by the heat flux, and we gave that sum's delta function a Gaussian's standard deviation of 1.5 meV, which is four spacings of the lower half of the modes. The modes have Bose–Einstein statistics, and the structure is frozen at every temperature. Anharmonicity, the long free paths of sound waves, any electrons' heat and a film's interfaces are left out.", "known_error": "It usually reads low, and it failed its check on films. For about 55 bulk oxide glasses at room temperature, it gave a median 0.8 of the measured value, and 0.65 to 1.1 for eight in ten. About a quarter of those were measured as diffusivities, which we multiplied by our own heat capacities. For 19 oxide and nitride films the median was 0.8 too, but that range was 0.5 to 1.6, and it predicted the changes between one laboratory's films no better than assuming none. In–Zn and In–Ga–Zn oxides read 0.45 to 0.75, and no oxide of Hf or Zr could be checked. Other temperatures are nearly unchecked, and the cold values can be much lower still, as Si₃N₄'s was at 100 K.", "at_300_k_w_per_m_k": 0.821, "along_x_y_and_z_at_300_k_w_per_m_k": [0.876, 0.876, 0.71], "by_temperature_w_per_m_k": {"100 K": 0.397, "150 K": 0.556, "200 K": 0.671, "250 K": 0.756, "300 K": 0.821, "400 K": 0.909, "500 K": 0.964, "600 K": 0.999}}, "dielectric_response": {"method": "Perturbation theory in r²SCAN+rVV10 by our DFT code, on a shifted 2×2×2 mesh, with the ions' part from the harmonic modes at Γ. One soft mode can dominate that part in a cell.", "known_error": "These weren't themselves checked against measurements. In 356 oxide cells both constants were a median 2% above those of a method in VASP, whose static constant erred by about 25% against measured oxides. That one was 1.6 to 1.8 times too high for five of nine films with much La or Zr, and only 0.4 to 0.6 of the four highest measured constants, those of Nb₂O₅, SrTa₂O₆, LaLuO₃ and a bismuth borate.", "electronic_dielectric_constant": 3.35, "static_dielectric_constant": 10.2, "mean_born_charges_e": {"N": -2.29, "O": -1.98, "Si": 3.19, "Y": 3.68}}, "run_times": ["r²SCAN+rVV10 relaxation, perturbation theory with a field and Allen–Feldman sums in our DFT code (99 atoms): 285 s on 16 vCPUs (AMD EPYC)."]}